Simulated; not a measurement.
{"molecule": "CH2I", "what": "The cross section and rate for the ionisation of iodomethyl radical by electrons, with its polarisability, in the gas", "formula": "CH2I", "about": "Each species is calculated as one molecule in vacuum, in its lowest form found. Molecules are chosen to fill series, and some have never been made.", "series": ["The ions of MH2I, in the gas", "The ions of CIX2, in the gas", "The ions of CH2X, in the gas", "The ions of CHₙI, in the gas", "The ions of CH₃₋ₙIₙ, in the gas", "The ions of CH2Iₙ, in the gas"], "method": {"structure": "The lowest form found of the neutral, a doublet, from starts that the learned potential OrbMol-v2 proposed. It was relaxed in ωB97X-D3(BJ), in PySCF.", "cross_section": "The binary-encounter-Bethe (BEB) model of Kim and Rudd (Phys. Rev. A 50, 3954), a formula with no fitted constant, on the binding and kinetic energies of Hartree–Fock orbitals from PySCF 2.15.1. Those are in def2-TZVP. The level with the largest share (80%) of the orbital that ωB97X-D3(BJ)'s ion lacks is moved to ωB97M-V's vertical ionisation energy, as is any that lies above that, and the others keep Hartree–Fock's energies, which are often too deep. The rates depend strongly on those levels, so they're rougher than the peak. It's the total over all the ions that a collision gives, but leaves out excitation followed by autoionisation. Orbitals of like energies are listed together. Atoms beyond Ne have that basis uncontracted, and SBKJC core potentials, after Huo and Kim (Chem. Phys. Lett. 319, 576). Ionisation from those cores is left out.", "on_G₀W₀'s_levels": "The same sum, on ωB97X-D3(BJ)'s orbitals in that basis, with their binding energies from PySCF's G₀W₀ (density-fitted, by analytic continuation), and with no level moved. Each estimates a band of the photoelectron spectrum, without spin–orbit coupling, though beyond about 20 eV a real band often breaks up into satellites. Levels that DFT puts deeper than 40 eV only keep DFT's energies, and are marked so. A level's make-up is Löwdin's, in the free atoms' orbitals. Each spin has levels of its own, which only roughly stand for the ion's multiplets.", "dipole_and_polarisability": "ωB97M-V without its VV10 term, in PySCF, with all electrons in x2c-TZVPPall and diffuse functions. The polarisability is the electronic part alone, from the dipole in small static fields."}, "checks_against_measurements": ["On 13 measured peak cross sections of main-group molecules (etchants, CO2 and halides of Si, Ga, Ge and Sn), BEB on Hartree–Fock's levels is off by a mean of 1.54 Å² (20.6%), and it misses the limits that were set beforehand (20% in values, 50% in their differences, and 85% of those with the right sign). Its mean signed error is -9.8%, and its largest is 3.71 Å². Its differences between related molecules are 38% off, and 10 of the 11 that are clearly not zero have the right sign. On those 13, BEB on G₀W₀'s levels is off by 22.7%, and misses the limits too. On 7 more (alcohols, oxides of nitrogen and C2H2), which are too few to judge, the two are off by 12.5% and 20.6%, or 16.1% and 19.5% with a rough value for SiMe4.", "The rates, and the cross sections away from the peak, aren't checked.", "On 240 measured photoelectron bands up to 20 eV, of 50 small closed-shell molecules with no metal (matched in order), G₀W₀ is off by a mean of 0.24 eV (1.6%) and at most 1.0 eV, which passes the limit of 3% that was set beforehand. On 58 measured first bands of closed shells, many with heavy atoms, G₀W₀ is off by a mean of 0.15 eV (1.3%) and at most 0.5 eV, which passes the limit of 3% that was set beforehand. Radicals' aren't checked.", "On 16 measured polarisabilities (of hydrides, halides, three metallocenes and OsO4), ωB97M-V is off by a mean of 0.31 Å³ (3.6%), which passes the limit of 6% that was set beforehand, as do its trends. It had no case like this one, so this counts as unchecked."], "vertical_ionisation_energy_eV": {"ωB97M-V": 8.4, "PBE0-D3(BJ)": 8.5, "r²SCAN-D4": 8.54, "B2GP-PLYP-D3(BJ)": 8.32, "CCSD(T)": 8.26}, "Hartree–Fock_orbitals_[binding_eV,kinetic_eV,electrons]": [[9.1, 21.5, 1, "moved to the ionisation energy"], [10.1, 14.3, 2], [10.4, 12.9, 1], [12.9, 23.8, 1], [13.3, 20.8, 1], [13.9, 22.8, 1], [16.8, 25.6, 1], [17.2, 26.6, 1], [21.7, 25.3, 1], [22.8, 20.6, 1], [26.2, 18.9, 1], [27.7, 27.3, 1], [306.8, 436.0, 2]], "BEB_cross_section_Å²": {"10 eV": 0.205, "12 eV": 0.973, "15 eV": 2.25, "20 eV": 4.15, "30 eV": 6.43, "50 eV": 7.88, "70 eV": 7.89, "100 eV": 7.32, "200 eV": 5.43, "500 eV": 3.02, "1000 eV": 1.79}, "its_peak": {"eV": 59, "Å²": 7.96}, "BEB_rate_coefficient_for_Maxwellian_electrons_m³_per_s": {"kT = 2 eV": {"value": 4.6e-16, "with_the_methods'_highest_and_lowest_ionisation_energies": [4.4e-16, 4.8e-16]}, "kT = 3 eV": {"value": 3e-15, "with_the_methods'_highest_and_lowest_ionisation_energies": [2.9e-15, 3.1e-15]}, "kT = 5 eV": {"value": 1.6e-14, "with_the_methods'_highest_and_lowest_ionisation_energies": [1.6e-14, 1.6e-14]}, "kT = 10 eV": {"value": 6.9e-14, "with_the_methods'_highest_and_lowest_ionisation_energies": [6.8e-14, 7e-14]}}, "on_G₀W₀'s_levels": {"G₀W₀_levels_[binding_eV,kinetic_eV,electrons,make-up]": [[8.5, 25.9, 1, "52% C 2p, 47% I 5p"], [10.0, 14.8, 2, "96% I 5p"], [10.4, 13.6, 1, "87% I 5p"], [11.6, 19.3, 1, "53% I 5p, 46% C 2p"], [13.1, 21.9, 1, "47% I 5p, 35% C 2p"], [13.4, 22.8, 1, "44% I 5p, 38% C 2p"], [15.6, 25.8, 1, "58% C 2p, 34% H 1s"], [16.0, 26.5, 1, "60% C 2p, 33% H 1s"], [19.9, 27.4, 1, "29% I 5s, 29% C 2s"], [20.5, 25.7, 1, "40% I 5s, 24% C 2s"], [23.3, 18.7, 1, "55% I 5s, 25% C 2s"], [23.9, 22.3, 1, "44% I 5s, 34% C 2s"], [280.9, 435.6, 2, "100% C 1s", "DFT's"]], "BEB_cross_section_Å²": {"10 eV": 0.164, "12 eV": 0.928, "15 eV": 2.3, "20 eV": 4.3, "30 eV": 6.8, "50 eV": 8.32, "70 eV": 8.31, "100 eV": 7.71, "200 eV": 5.7, "500 eV": 3.17, "1000 eV": 1.88}, "its_peak": {"eV": 59, "Å²": 8.4}, "BEB_rate_coefficient_for_Maxwellian_electrons_m³_per_s": {"kT = 2 eV": 4.4e-16, "kT = 3 eV": 3e-15, "kT = 5 eV": 1.6e-14, "kT = 10 eV": 7.2e-14}, "agreement": "Its first level, at 8.53 eV, is 1% above ωB97M-V's vertical ionisation energy without its spin–orbit shift. Its peak is 5% above that on Hartree–Fock's levels, and its rate at kT = 3 eV is within 1% of theirs."}, "in_ωB97M-V": {"dipole_moment_D": 0.7, "mean_polarisability_Å³": 7.16}, "atoms_in_ωB97X-D3(BJ)_Å": "C 0.000 0.000 0.000; H -0.213 -0.972 -0.416; H -0.393 0.914 -0.417; I 1.189 0.115 1.635", "run_times": ["ωB97X-D3(BJ) relaxations of a neutral species, with its vibrations, and its single points in four functionals and with spin–orbit coupling, and its ions at that structure, its Hartree–Fock orbitals and its dipole in small fields, in PySCF (4 atoms): 116 s on 4 vCPUs (AMD EPYC).", "ωB97X-D3(BJ) single points of a neutral and its cation, with the neutral's Hartree–Fock orbitals and G0W0 levels, in PySCF (4 atoms): 16 s on 4 vCPUs (AMD EPYC)."]}